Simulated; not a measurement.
{"formula": "SrAu2S2", "space_group": "I4_1/amd", "property": "point defect", "of": {"defect": "Mn on Sr's site"}, "method": {"name": "DD-RSH-CAM supercell at one k-point, with the atoms held where r²SCAN+rVV10 left them after a search in PBEsol, and corrected for its size", "program": "VASP 6.6.1, with our DFT code for the band gap and the permittivities, and pydefect 0.10.1 for the correction", "known_error": "Only four levels of V to Ni in semiconductors were checked, which were 0.5 eV from measured ones on average and up to 1.2."}, "notes": ["Charges from +3 to −3 were calculated, in a supercell of 50 atoms whose images lie 11.6 Å apart. There, at one mean-value k-point, away from Γ, VASP relaxed 46 defect structures with PBEsol, and then, with r²SCAN+rVV10, the best at each charge that the defect held. A relaxation stops, often at its first step in the second functional, once it is predicted to gain under 4 meV more in the first or 8 meV in the second, and that gain is counted. One that runs out of steps may have up to 50 meV left. The size correction (after Kumagai and Oba) uses a static permittivity of 10.6 to 13.2 by axis.", "Only the nearest neighbours are listed, so longer bonds may be left out.", "The remaining notes are on the crystal's structure and ground state.", "The gap in r²SCAN+rVV10 is typically 20 to 30% too narrow, by our tests.", "With spin–orbit coupling a gap in r²SCAN+rVV10 is usually too narrow, so it needn't be nearer the real one than the gap without."], "caution": "Some of these results are doubtful; see the notes after them.", "values": {"host_band_gap_eV": 2.96, "stable_charges": [0], "transition_levels": []}, "structure": {"origin_choice": 2, "cell": {"a": 6.139, "c": 12.59}, "sites": [["Sr", "4a", 0, 0.75, 0.125], ["Au", "8d", 0, 0, 0.5], ["S", "8e", 0, 0.25, 0.1123]], "relaxed_in": "r²SCAN+rVV10", "starting_structure": "a calculated one, made by putting other elements into a structure from the Materials Project or the Crystallography Open Database and relaxing it with the learned potential PET-OMat"}, "ground_state": {"method": "r²SCAN+rVV10", "program": "our DFT code", "energy_above_hull_meV_per_atom": 6, "magnetic_order": "none"}, "notes_on_the_results": {"notes": ["VASP then ran DD-RSH-CAM on seven of the defect's structures and on the perfect cell, with the atoms held. Those are the states that were stable in r²SCAN or might become so, with any other spin that lay lowest in PBEsol but that neither of the two could hold, and the hybrid hasn't tested any other charge. The valence-band top is the perfect cell's highest level, moved by r²SCAN's step from its k-point to the true top, and the gap of 3.0 eV is DD-RSH-CAM's by our DFT code. These values leave out spin–orbit coupling, which narrows the ground state's gap by 0.19 eV. DD-RSH-CAM's share of exact exchange falls from 100% at short range to 16% at long range, which is the inverse of the crystal's electronic permittivity, and is half way between at 0.4 Å. Where a band edge is made of d levels whose shell isn't full, DD-RSH-CAM's gap can be far too wide: by 1 to 3 eV in the monoxides from MnO to NiO (Liu et al., 2020, J. Phys.: Condens. Matter 32, 015502). In our tests it is 0.7 eV too wide in TiO₂, whose shell is empty, and in LiCoO₂, whose cobalt has no moment, it is 6.5 eV where HSE06 gives 4.2.", "The defect is neutral at every Fermi level, with no level found in the gap. No positive state was found to be stable in the gap (though the crossing (+1/0) lies only 0.02 eV inside the valence band). No negative state was found to be stable in the gap.", "Counting from the valence-band top, the study from r²SCAN+rVV10's energies, in HSE06's gap of 2.4 eV, has (+1/0) at 0.27 eV. That puts (+1/0) 2.15 eV below HSE06's conduction-band bottom.", "At a charge of 0, with five unpaired electrons and 98% of the atoms' spin on one Mn, it has 5 S at 2.59 to 2.81 Å, where Sr had 6 S at 2.99 to 3.07 Å (of which 1 S is now 3.28 Å away), and lies 0.3 Å off the site.", "In DD-RSH-CAM some of the charge is in a band at a charge of +3, so that state is left out.", "At a charge of −3 at least one starting structure didn't settle, or rearranged the whole cell, and is left out. Where Mn has a partly filled d or f shell, its levels are less sure, since its structures and spins come from semilocal functionals, and a hybrid too can misplace such a shell."]}, "run_times": {"this_property": ["Our DFT code, r²SCAN DFPT permittivity and Born charges with their ground state (10 atoms, 75 k-points, further k-points of its own for the field's response): 30 s on 16 vCPUs (AMD EPYC).", "Our DFT code, RPA@r²SCAN dielectric matrix at one q-point with its ground state (10 atoms, 4 k-points, 990 empty bands, 150 eV screening cutoff): 51 s on 16 vCPUs (Intel Xeon).", "Our DFT code, DD-RSH-CAM single point (10 atoms, 75 k-points): 46 s on 16 vCPUs (Intel Xeon).", "Our DFT code, DD-RSH-CAM's screened stand-in single point with band energies (10 atoms, 75 k-points, bands at 2 k-points): 79 s on 16 vCPUs (Intel Xeon).", "Our DFT code, r²SCAN single point, 2 runs (10 atoms): 11 s (36 k-points) and 11 s (144 k-points) on 4 vCPUs (AMD EPYC).", "Our DFT code, r²SCAN single point with band energies, 2 runs (10 atoms, 36 k-points): 9 s (bands at 19 k-points) and 16 s (bands at 49 k-points) on 4 vCPUs (AMD EPYC).", "Our DFT code, HSE06 single point with band energies (10 atoms, 75 k-points, bands at 2 k-points): 58 s on 16 vCPUs (AMD EPYC).", "Our DFT code, r²SCAN single point with band energies (10 atoms, 75 k-points, bands at 4 k-points): 7 s on 4 vCPUs (AMD EPYC).", "Our DFT code, r²SCAN DFPT Γ-point phonons, permittivity and Born charges with their ground state (10 atoms, 75 k-points, further k-points of its own for the field's response): 44 s on 16 vCPUs (AMD EPYC).", "pydefect, finite-size charge corrections, 54 runs: 1 to 4 s each on 4 vCPUs, summing to 1.9 min.", "Its runs, timed or not, include those on the perfect crystal, and the semilocal search for the defect's structures."]}}